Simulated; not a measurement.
{"material": "amorphous SiO₂/largely crystalline HfO₂ with an oxide layer of 75% Ac and 25% Pb", "family": "dipole layers between amorphous silica and largely crystalline hafnia", "design": {"dopant": "Pb", "codopant": "Ac", "share": 75}, "added_cations_1e14_per_cm2": {"Ac": 5.44, "Pb": 1.81}, "method": "Learned potentials made this structure. NEP89 quenched the two films, and PET-MAD relaxed them, and then, with every mass set to 25 u, melted the middle of the stack at 5000 K, held it at 3200 K for 4.5 ps, cooled it to 1400 K in 9 ps and then to 100 K, and relaxed it. r²SCAN at 500 eV (PAW, Γ point, dipole correction) then relaxed it for up to 12 steps, towards 0.12 eV/Å. Atoms tagged 0 stayed where the potentials put them, and those tagged 2 moved as one body. The undoped stacks' and crystalline oxides' values were calculated beforehand in the DFT code, with the same PAW files. A threshold shift is the vacuum step of a blank, which is the same stack with a layer of HfO₂, less this stack's.", "check_against_measurements": "This method missed its check: for six elements, differences between mean shifts were 0.32 V off, where 0.25 was allowed and predicting no change gives 0.44. That supports a large change's direction, and not its size. The other quantities are unchecked. No measured shift was compared for Ac. No measured shift was compared for Pb.", "limits": "There is no silicon channel, gate metal or fixed charge, and the layer was put at the interface by hand. The potentials have no explicit long-range electrostatics. PET-MAD's energies favour large dipoles more than r²SCAN's do, so it probably exaggerates differences between layers. The slab's free faces can set its gap. The melt's height is fixed by an assumed volume for each oxide, which the added thickness mostly repeats.", "note": "This is one small glass. Its step scatters from glass to glass by 0.6 to 1.2 V, depending on the layer, so only the mean of many is a prediction. A state's shares are as the DFT code divides it among the atoms, and another division would give other shares.", "zero_of_the_shifts": "The blank only adds HfO₂ to HfO₂, which should shift nothing, yet its vacuum step lies 0.26 ± 0.05 V from that of the stack with no layer, for an unknown cause. So the zero of these shifts is unsure by about that much, and those from the blank were mostly more negative than the measured ones.", "threshold_shift_of_all_cells_V": {"mean": -0.815, "standard_error": 0.072, "cells": 127, "mean_from_the_stack_with_no_layer": -0.549}, "r2SCAN": {"vacuum_step_hafnia_less_silica_eV": -0.898, "slab_gap_eV": 3.775, "highest_filled_state_shares": {"Si": 0.02, "O": 0.75, "Hf": 0.04, "Ac": 0.0, "Pb": 0.19}, "lowest_empty_state_shares": {"Si": 0.0, "O": 0.39, "Hf": 0.6, "Ac": 0.0, "Pb": 0.0}, "threshold_shift_V": -0.642, "largest_force_left_eV_per_angstrom": 0.12, "dopants": {"Ac": {"effective_coordination_number": 6.05, "oxygen_bond_angstrom": 2.545, "share_of_its_oxygens_on_Si": 0.43, "share_of_its_oxygens_on_Hf": 0.6}, "Pb": {"effective_coordination_number": 3.89, "oxygen_bond_angstrom": 2.405, "share_of_its_oxygens_on_Si": 0.62, "share_of_its_oxygens_on_Hf": 0.38}}, "Si_O_Si_bridges": 40, "oxygens_on_one_Si": 16, "O_O_bonds": 0}, "structure_from_the_learned_potentials": {"cell_angstrom": [10.5, 10.5, 30.0], "elements": "Si O Si O O O O Si Si Si O Si Si O O O O O Si O O O Si Si O O Si O O Si Si O Si O O O O O Si O O Si O O O O O Si Si O O O O Si Si O O O O O O Si Si O O O O Si O Si O O O Hf Hf O Hf Hf O Hf Hf O O O O O O O O O Hf Hf Hf O O O O O O O Hf Hf Hf Hf O O O O Hf O O O Hf O O Hf O O O O O Hf O O O O O Hf O O O O Hf O Hf Hf Hf Hf O O O O O Hf Ac O Ac O O Pb O O Ac O Ac O O O O Ac O Pb Ac", "tags": "1111100100001101100111010101011000010011100001010010110000011100101110112221112112112111112221111212111212121111121222121121221211121111121112211111111111111111111", "positions_angstrom": [[5.269, 5.385, 11.651], [9.813, 7.342, 18.553], [1.758, 3.992, 10.591], [4.24, 0.725, 11.753], [7.114, 0.958, 9.509], [4.228, 0.771, 6.003], [3.615, 0.023, 8.357], [9.781, 6.473, 10.024], [8.544, 1.323, 6.119], [1.654, 8.799, 6.623], [7.317, 7.693, 6.1], [6.32, 3.353, 6.155], [0.676, 4.407, 15.273], [6.85, 3.726, 9.754], [10.498, 6.438, 8.544], [2.928, 7.101, 15.461], [6.955, 9.246, 11.349], [3.289, 8.769, 6.454], [4.272, 9.977, 6.972], [9.186, 8.996, 12.691], [2.868, 3.013, 11.257], [10.485, 2.937, 15.182], [1.027, 1.058, 5.834], [6.252, 2.317, 9.179], [3.034, 5.487, 8.02], [4.734, 2.127, 9.705], [7.544, 6.204, 6.743], [8.975, 7.835, 10.251], [8.376, 9.32, 7.983], [3.709, 10.213, 14.735], [10.136, 4.906, 12.487], [3.107, 3.1, 7.129], [0.102, 6.146, 6.964], [7.594, 2.522, 5.57], [7.888, 10.376, 5.703], [10.325, 6.289, 11.605], [9.104, 5.886, 6.436], [1.35, 9.315, 8.165], [3.521, 1.645, 10.659], [9.268, 10.32, 10.29], [8.867, 5.154, 9.909], [2.081, 4.222, 7.664], [1.308, 1.248, 7.44], [0.946, 4.78, 6.657], [2.177, 1.953, 5.056], [4.553, 6.535, 12.559], [8.712, 1.345, 7.763], [8.863, 9.861, 14.106], [7.343, 9.203, 6.703], [6.665, 4.953, 6.162], [4.642, 8.239, 17.5], [1.139, 9.95, 5.576], [3.099, 9.364, 13.465], [3.361, 6.053, 9.535], [8.544, 0.18, 8.887], [5.803, 9.532, 7.095], [6.145, 2.661, 7.633], [0.892, 7.412, 6.315], [7.179, 6.339, 8.321], [8.206, 8.942, 15.298], [1.426, 3.62, 9.048], [7.279, 5.298, 9.666], [2.012, 0.276, 8.551], [4.918, 3.121, 5.318], [3.654, 7.601, 9.682], [10.025, 1.533, 5.474], [2.142, 0.891, 10.048], [8.521, 9.082, 11.179], [4.537, 5.123, 10.198], [3.613, 2.255, 5.829], [6.664, 6.016, 11.006], [8.057, 0.712, 13.731], [2.136, 9.666, 23.095], [9.142, 7.994, 24.225], [0.403, 5.558, 22.617], [0.41, 3.636, 21.586], [9.193, 2.623, 22.012], [9.39, 8.81, 17.173], [9.151, 4.568, 23.123], [3.602, 4.794, 19.206], [5.773, 2.403, 17.373], [7.393, 6.749, 24.353], [7.455, 8.297, 17.693], [6.151, 2.581, 19.695], [5.64, 1.602, 23.8], [5.551, 5.458, 19.152], [0.464, 6.262, 20.632], [2.248, 4.091, 15.404], [2.336, 6.665, 18.585], [5.634, 10.311, 19.89], [3.883, 0.267, 23.632], [7.384, 0.266, 23.644], [5.639, 8.003, 24.219], [3.619, 6.248, 20.7], [3.837, 3.719, 21.171], [1.992, 1.486, 19.957], [2.169, 9.488, 18.85], [3.894, 9.189, 24.935], [10.374, 10.178, 14.587], [9.143, 1.598, 23.815], [0.325, 0.319, 19.89], [3.684, 0.224, 19.77], [9.249, 7.712, 20.471], [3.903, 5.561, 22.615], [9.211, 1.627, 20.121], [2.142, 1.602, 23.797], [5.978, 3.016, 15.393], [2.131, 7.096, 22.419], [7.398, 0.674, 19.619], [3.953, 1.232, 21.738], [2.707, 9.933, 15.998], [6.239, 6.497, 15.549], [2.11, 2.618, 21.961], [5.653, 4.575, 23.112], [8.128, 9.299, 20.18], [0.382, 0.264, 23.642], [5.633, 7.095, 22.413], [3.892, 6.747, 24.356], [7.272, 1.251, 21.818], [0.388, 9.184, 24.944], [7.081, 0.929, 17.695], [7.257, 4.432, 19.466], [7.382, 9.187, 24.944], [10.007, 10.412, 18.102], [2.152, 4.572, 23.114], [0.393, 6.744, 24.362], [7.438, 3.745, 21.493], [7.408, 5.559, 22.615], [0.411, 1.149, 21.869], [5.407, 4.116, 12.646], [1.762, 4.026, 18.75], [5.641, 9.667, 23.083], [6.185, 8.337, 16.197], [3.662, 8.946, 20.803], [0.314, 5.408, 18.585], [2.121, 7.775, 20.421], [5.653, 2.637, 21.964], [2.138, 7.998, 24.224], [7.649, 6.254, 20.616], [9.225, 4.518, 19.173], [0.389, 8.976, 20.754], [9.145, 7.091, 22.417], [9.136, 9.662, 23.098], [2.62, 8.201, 17.13], [5.86, 1.823, 13.342], [4.137, 1.176, 18.002], [2.281, 2.062, 16.823], [4.154, 3.814, 17.477], [0.453, 5.353, 13.894], [10.145, 1.891, 13.216], [3.744, 1.342, 14.664], [0.604, 8.134, 16.378], [5.742, 7.855, 19.93], [7.163, 3.875, 17.559], [4.324, 5.213, 14.898], [0.075, 5.194, 16.551], [8.858, 4.09, 12.958], [2.126, 5.573, 10.537], [5.28, 9.721, 14.909], [1.162, 8.066, 14.061], [0.513, 3.827, 11.61], [7.877, 4.646, 15.611], [4.659, 8.76, 11.458]]}, "structure_after_r2SCAN": {"cell_angstrom": [10.5, 10.5, 30.0], "elements": "Si O Si O O O O Si Si Si O Si Si O O O O O Si O O O Si Si O O Si O O Si Si O Si O O O O O Si O O Si O O O O O Si Si O O O O Si Si O O O O O O Si Si O O O O Si O Si O O O Hf Hf O Hf Hf O Hf Hf O O O O O O O O O Hf Hf Hf O O O O O O O Hf Hf Hf Hf O O O O Hf O O O Hf O O Hf O O O O O Hf O O O O O Hf O O O O Hf O Hf Hf Hf Hf O O O O O Hf Ac O Ac O O Pb O O Ac O Ac O O O O Ac O Pb Ac", "tags": "1111100100001101100111010101011000010011100001010010110000011100101110112221112112112111112221111212111212121111121222121121221211121111121112211111111111111111111", "positions_angstrom": [[5.293, 5.248, 11.542], [10.309, 7.049, 18.244], [1.772, 3.932, 10.572], [4.39, 0.642, 11.614], [7.126, 0.968, 9.522], [4.228, 0.771, 6.003], [3.615, 0.023, 8.357], [9.796, 6.492, 10.009], [8.544, 1.323, 6.119], [1.654, 8.799, 6.623], [7.317, 7.693, 6.1], [6.32, 3.353, 6.155], [1.042, 4.214, 14.977], [6.918, 3.708, 9.736], [10.498, 6.438, 8.544], [3.299, 6.916, 15.205], [7.223, 9.419, 11.503], [3.289, 8.769, 6.454], [4.272, 9.977, 6.972], [9.594, 8.933, 12.544], [2.855, 2.94, 11.271], [10.701, 2.837, 14.817], [1.027, 1.058, 5.834], [6.253, 2.329, 9.176], [3.034, 5.487, 8.02], [4.725, 2.172, 9.654], [7.544, 6.204, 6.743], [8.984, 7.855, 10.196], [8.376, 9.32, 7.983], [4.101, 10.106, 14.482], [10.197, 4.921, 12.385], [3.107, 3.1, 7.129], [0.102, 6.146, 6.964], [7.594, 2.522, 5.57], [7.888, 10.376, 5.703], [10.456, 6.312, 11.514], [9.104, 5.886, 6.436], [1.35, 9.315, 8.165], [3.571, 1.6, 10.647], [9.398, 10.356, 10.21], [8.881, 5.175, 9.91], [2.081, 4.222, 7.664], [1.308, 1.248, 7.44], [0.946, 4.78, 6.657], [2.177, 1.953, 5.056], [4.525, 6.338, 12.46], [8.712, 1.345, 7.763], [9.34, 9.838, 13.943], [7.343, 9.203, 6.703], [6.665, 4.953, 6.162], [5.083, 8.106, 17.197], [1.139, 9.95, 5.576], [3.378, 9.296, 13.248], [3.413, 6.003, 9.533], [8.544, 0.18, 8.887], [5.803, 9.532, 7.095], [6.145, 2.661, 7.633], [0.892, 7.412, 6.315], [7.179, 6.339, 8.321], [8.633, 8.923, 15.09], [1.436, 3.588, 9.024], [7.302, 5.294, 9.653], [2.012, 0.276, 8.551], [4.918, 3.121, 5.318], [3.734, 7.539, 9.691], [10.025, 1.533, 5.474], [2.151, 0.885, 10.042], [8.739, 9.125, 11.166], [4.59, 5.004, 10.073], [3.613, 2.255, 5.829], [6.635, 6.042, 10.94], [8.671, 0.735, 13.495], [2.759, 9.394, 22.746], [9.765, 7.722, 23.877], [1.026, 5.286, 22.268], [1.036, 3.356, 21.262], [9.806, 2.346, 21.65], [9.801, 8.55, 16.924], [9.774, 4.296, 22.774], [4.214, 4.526, 18.902], [6.373, 2.174, 16.997], [8.015, 6.477, 24.004], [7.888, 7.945, 17.359], [6.805, 2.278, 19.38], [6.263, 1.33, 23.451], [6.157, 5.146, 18.833], [1.057, 6.005, 20.314], [2.594, 3.81, 15.014], [2.829, 6.49, 18.27], [6.248, 10.089, 19.535], [4.506, -0.005, 23.284], [8.007, -0.006, 23.295], [6.262, 7.731, 23.87], [4.208, 5.993, 20.348], [4.46, 3.449, 20.81], [2.613, 1.281, 19.64], [2.609, 9.366, 18.554], [4.517, 8.917, 24.587], [10.878, 10.095, 14.38], [9.765, 1.326, 23.467], [0.963, 0.027, 19.567], [4.309, 0.002, 19.415], [9.82, 7.452, 20.152], [4.526, 5.289, 22.267], [9.817, 1.368, 19.806], [2.764, 1.33, 23.449], [6.548, 2.865, 15.065], [2.754, 6.824, 22.07], [8.044, 0.383, 19.197], [4.58, 0.958, 21.393], [3.173, 9.803, 15.788], [6.624, 6.447, 15.125], [2.727, 2.338, 21.596], [6.276, 4.303, 22.764], [8.644, 8.981, 19.864], [1.004, -0.008, 23.294], [6.256, 6.823, 22.064], [4.515, 6.475, 24.007], [7.898, 0.952, 21.477], [1.011, 8.912, 24.595], [7.595, 0.612, 17.284], [7.88, 4.126, 19.135], [8.005, 8.915, 24.595], [10.334, 10.125, 17.937], [2.774, 4.3, 22.765], [1.016, 6.472, 24.014], [8.052, 3.46, 21.183], [8.03, 5.287, 22.266], [1.041, 0.857, 21.517], [5.555, 3.941, 12.441], [2.363, 3.81, 18.456], [6.264, 9.395, 22.735], [6.603, 8.214, 15.871], [4.243, 8.699, 20.389], [0.878, 5.16, 18.297], [2.695, 7.531, 20.1], [6.296, 2.334, 21.6], [2.761, 7.726, 23.875], [8.258, 5.971, 20.285], [9.861, 4.188, 18.936], [0.959, 8.706, 20.465], [9.768, 6.819, 22.069], [9.759, 9.39, 22.749], [3.054, 8.028, 16.816], [6.346, 1.642, 13.019], [4.725, 0.979, 17.687], [2.8, 1.872, 16.614], [4.711, 3.586, 17.119], [0.711, 5.243, 13.691], [10.927, 1.55, 13.034], [4.199, 1.229, 14.46], [1.014, 7.988, 16.084], [6.34, 7.594, 19.564], [7.798, 3.543, 17.268], [4.727, 4.962, 14.725], [0.575, 4.978, 16.312], [8.787, 4.426, 12.866], [2.204, 5.494, 10.551], [5.66, 9.548, 14.514], [1.552, 7.828, 13.747], [0.445, 3.765, 11.489], [8.323, 4.58, 15.223], [4.958, 8.625, 11.433]]}, "run_times": ["melt and quench of 2 cells with the learned potential PET-MAD, 64 runs (163 atoms): 2,033 to 6,212 s each on 4 vCPUs (AMD EPYC, Intel Xeon).", "r²SCAN relaxation, 128 runs (163 atoms): 341 to 1,994 s each on 16 vCPUs (AMD EPYC, Intel Xeon).", "HSE06 single point, 4 runs (163 atoms): 802 to 1,280 s each on 16 vCPUs (AMD EPYC, Intel Xeon)."]}